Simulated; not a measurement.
{"formula": "ScBr3", "space_group": "R-3", "property": "relaxed structure and formation energy", "method": {"name": "r²SCAN+rVV10", "program": "dft", "known_error": "On layered crystals in our tests, it missed measured formation enthalpies by 0.08 eV per atom and volumes by 1.9% on average. Its competing phases and elements may have used one too. Put on one zero, their energies agreed within 0.13 meV per atom in nine of ten, but about one magnetic run in fifty ended in another state."}, "notes": ["A learned potential took the relaxation's first steps, and DFT finished it. No distortion of lower symmetry was looked for, except any that an order of spins or orbitals brings, so the crystal may be unstable against one.", "The hull is built from a list of measured and predicted phases of these elements, in the same method. Most of those were relaxed by a learned potential and then loosely by DFT, which in a few left the potential's cell as it was.", "In our tests the cohesive energies of 22 transition metals missed by 0.4 eV per atom on average, and a compound carries its elements' errors in proportion.", "The formation energy is relative to hcp Sc (ferromagnetic in r²SCAN+rVV10, unlike the real metal; the moments lower that metal by about 40 meV per Sc atom) and solid Br₂.", "The gap of a halide in r²SCAN+rVV10 is typically 25 to 35% too narrow, by our tests."], "caution": "Some of these results are doubtful; see the notes after them.", "values": {"formation_energy_eV_per_atom": -1.954, "energy_above_hull_meV_per_atom": 0, "cohesive_energy_eV_per_atom": 4.12, "band_gap_eV": 3.27, "gap_is_direct": false, "least_direct_gap_eV": 3.45, "density_g_per_cm3": 3.95, "volume_Å3_per_atom": 29.92, "magnetic_order": "none", "dimensions_of_bonding": 2, "is_polar": false, "nearest_neighbours_Å": {"Sc–Br": 2.65}, "neighbours": {"Sc": "6 Br at 2.65 Å [ScBr₆ octahedron]", "Br": "2 Sc at 2.65 Å (93° apart)"}, "shortest_distances_of_other_pairs_Å": {"Sc–Sc": 3.84}, "lowest_mixture_of_other_formulas": [{"formula": "ScBr4", "space_group": "C2/m", "share_of_atoms": 0.625, "formation_energy_eV_per_atom": -1.509, "structure_is_from": "OQMD"}, {"formula": "ScBr2", "space_group": "R3m", "share_of_atoms": 0.375, "formation_energy_eV_per_atom": -1.782, "structure_is_from": "Alexandria"}], "energy_above_that_mixture_meV_per_atom": -342}, "measured": ["Measured: cohesive energy 3.68 eV per atom (heats of formation).", "Measured: density 3.91 g/cm³ (293 K).", "Measured: density 3.93 g/cm³ (FeCl3 type, 298 K).", "Measured: formation enthalpy -711.8 kJ/mol, or -1.844 eV/atom (298 K).", "Measured: formation enthalpy -749 kJ/mol (298 K).", "Measured: formation enthalpy -749 kJ/mol, or -1.94 eV/atom (298 K).", "Measured: optical gap 3.5 eV (p to d band edge, approximate, optical absorption)."], "structure": {"cell": {"a": 6.655, "c": 18.726}, "sites": [["Sc", "6c", 0, 0, 0.1664], ["Br", "18f", 0.0007, 0.3504, 0.4187]], "relaxed_in": "r²SCAN+rVV10", "before_relaxation": {"source": "a calculated one from the Materials Cloud three-dimensional crystals database, as copied in the data set Massive Atomic Diversity", "space_group": "R-3", "cell": {"a": 6.653, "c": 19.331}, "sites": [["Sc", "6c", 0, 0, 0.1666], ["Br", "18f", 0.0001, 0.3557, 0.4213]]}}, "notes_on_the_results": {"notes": ["Through its 6 Br, Sc shares edges with 3 Sc.", "The strongest bonds, judged by their lengths, form layers, and the shortest contact between those is Br–Br at 3.86 Å.", "Another structure of this formula, one built by analogy with a form of YBr₃, in space group C2/m, lies 2 meV per atom above the crystal, which counts as a tie, and has nearly the same volume.", "No moments survive from a start with parallel spins.", "The band gap is indirect, from Γ to the zone-boundary point k = (0.5, 0, 0.5). The least direct gap lies at the zone-boundary point k = (0.5, 0, 0.5). Here k is in the reciprocal axes of the conventional cell."]}, "run_times": {"relaxation_and_ground_state": ["r²SCAN+rVV10 single point (8 atoms, 50 k-points, spin-polarised): 4 s on 4 vCPUs (AMD EPYC).", "r²SCAN+rVV10 relaxation (8 atoms, 50 k-points, 6 steps): 11 s on 4 vCPUs (AMD EPYC).", "r²SCAN+rVV10 relaxation (8 atoms, 196 k-points, 2 steps): 4 s on 16 vCPUs (AMD EPYC).", "r²SCAN+rVV10 single point with band energies, 3 runs (8 atoms, 50 k-points): from 9 s (bands at 41 k-points) to 10 s (bands at 45 k-points) on 4 vCPUs (AMD EPYC), summing to 29 s.", "Together these used 4.0 vCPU-minutes."]}}